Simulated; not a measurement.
{"formula": "La2O2(CO3)", "space_group": "Ama2", "property": "Seebeck coefficient against doping and temperature", "of": {"carriers": "electrons"}, "method": {"name": "Boltzmann equation at a constant relaxation time, on HSE06's bands with spin–orbit coupling, as our own script fitted them to its levels and r²SCAN's", "program": "The DFT code and BoltzTraP2 26.3.1", "known_error": "In our only tests with gaps over 1 eV in r²SCAN, on three oxides and TiCoSb, whose gaps reach 2.2 eV, it fell short of all 14 measured coefficients, typically by a third. Our checks add no k-points between the lines that a note describes, so a value can occasionally be off by several times what they show, above all where many bands cross near an edge, as in a supercell."}, "notes": ["Each mass is that of one parabolic band with as many electrons and the same conductivity or Seebeck coefficient.", "The values without an axis are for grains of all orientations side by side.", "While one sign of carrier conducts, the coefficient depends on how the relaxation time changes with energy, and not on its length. The second set of values has scattering in proportion to the density of states, which in doped crystals missed measurements by more, nearly always falling short, and sometimes had the wrong sign.", "The highest power factor is sought among the dopings of 10¹⁷ to 10²¹ per cm³ that give the coefficient the carriers' own sign, and leave the Fermi level within 0.5 eV of the gap.", "Doping only moves the Fermi level in the static crystal's bands, which is crude at 10²¹ per cm³. Phonon drag and polarons are left out, and whether the crystal can be so doped or so heated isn't calculated.", "The remaining notes are on the crystal's structure and ground state.", "The gap in r²SCAN is typically 20 to 30% too narrow, by our tests."], "values": {"net_doping_per_cm3": [1e+18, 1e+19, 1e+20, 1e+21], "seebeck_coefficient_microvolt_per_K": {"300 K": [-579, -382, -195, -57], "600 K": [-670, -472, -277, -101], "900 K": [-714, -516, -319, -131]}, "seebeck_coefficient_with_scattering_by_density_of_states_microvolt_per_K": {"300 K": [-523, -327, -143, -42], "600 K": [-618, -421, -229, -74], "900 K": [-670, -472, -277, -98]}, "seebeck_coefficient_by_axis_microvolt_per_K": {"a": {"300 K": [null, null, null, null], "600 K": [null, null, null, null], "900 K": [null, null, null, null]}, "b": {"300 K": [-582, -385, -199, -59], "600 K": [-673, -475, -280, -102], "900 K": [-716, -518, -320, -130]}, "c": {"300 K": [-583, -386, -199, -60], "600 K": [-674, -476, -281, -104], "900 K": [-719, -521, -323, -134]}}, "conductivity_over_relaxation_time_1e18_per_ohm_m_s": {"300 K": [0.025, 0.25, 2.4, 20], "600 K": [0.022, 0.22, 2.2, 19], "900 K": [0.02, 0.2, 2.0, 18]}, "conductivity_over_relaxation_time_by_axis_1e18_per_ohm_m_s": {"a": {"300 K": [null, null, null, null], "600 K": [null, null, null, null], "900 K": [null, null, null, null]}, "b": {"300 K": [0.034, 0.34, 3.3, 30], "600 K": [0.031, 0.31, 3.1, 28], "900 K": [0.029, 0.29, 2.8, 25]}, "c": {"300 K": [0.032, 0.32, 3.2, 28], "600 K": [0.03, 0.3, 3.0, 27], "900 K": [0.028, 0.28, 2.7, 25]}}, "fermi_level_above_the_conduction_band_bottom_eV": {"300 K": [-0.11, -0.05, 0.02, 0.16], "600 K": [-0.28, -0.16, -0.03, 0.15], "900 K": [-0.46, -0.29, -0.1, 0.13]}, "conductivity_mass_in_electron_masses": {"300 K": [1.1, 1.1, 1.2, 1.4], "600 K": [1.3, 1.3, 1.3, 1.5], "900 K": [1.4, 1.4, 1.4, 1.6]}, "seebeck_mass_in_electron_masses": {"300 K": [1.9, 1.9, 2.0, 1.9], "600 K": [2.0, 2.0, 2.0, 1.8], "900 K": [1.8, 1.8, 1.8, 1.7]}, "highest_power_factor_over_relaxation_time_1e10_W_per_m_K2_s": {"300 K": 10, "600 K": 23, "900 K": 32}, "doping_at_that_power_factor_per_cm3": {"300 K": 3e+20, "600 K": 4e+20, "900 K": 6e+20}, "seebeck_coefficient_at_that_power_factor_microvolt_per_K": {"300 K": -130, "600 K": -158, "900 K": -173}, "gap_of_these_bands_eV": 5.48}, "structure": {"cell": {"a": 16.006, "b": 7.002, "c": 4.115}, "sites": [["La", "8c", 0.0953, 0.1672, 0], ["C", "4b", 0.25, 0.0358, 0.3905], ["O", "4b", 0.25, 0.1223, 0.1177], ["O", "8c", 0.0568, 0.3325, 0.5013], ["O", "8c", 0.179, 0.4941, 0.0213]], "relaxed_in": "r²SCAN", "starting_structure": "a calculated one from the Materials Project"}, "ground_state": {"method": "r²SCAN", "program": "dft", "energy_above_hull_meV_per_atom": 23, "magnetic_order": "none"}, "notes_on_the_results": {"notes": ["The bands are r²SCAN's, corrected by a fit to HSE06's own levels at 39 k-points. Near the edges the fit misses a point that is left out of it by about 6 meV, on average.", "The bands have a gap of 5.48 eV. HSE06 places f bands only roughly, so these results would be unreliable if the narrow f bands of La lay near a band edge, which this calculation doesn't tell.", "The sums count the calculated bands' states within 1.2 eV of the band edges, with BoltzTraP2's limit on the Fermi function's argument (fd._FD_XMAX) set to 60. For the second set, our script finds the mean squared velocity at each energy in bins of 0.005 meV, on up to eight randomly shifted k-meshes.", "BoltzTraP2 interpolated the bands from 405 k-points that symmetry leaves distinct, and misses further points near the edges by about 1 meV. The crystal's lattice planes lie up to 16.0 Å apart, so each k-point near a band edge was put on a line of 16 across the zone, at right angles to those planes. As a check, the sums were repeated with lines of half as many, and with a Fourier series that is smoother from one line to the next, each time with other random shifts. That changes the given tables of Seebeck coefficients and conductivities by 2% or less, with a coefficient's size taken as at least 86 μV/K and at most 500. Any that it changes by over 5%, or doesn't give, is null, as is an axis's coefficient wherever its conductivity is. So is any mass or power factor that rests on one, or itself changes by over 10%, or whose best doping isn't settled.", "The remaining notes are on the crystal's structure and ground state.", "The crystal lies 23 meV per atom above another structure of this formula, one from the Materials Project in space group C2/c."]}, "run_times": {"this_property": ["r²SCAN+SOC single point with band energies, 3 runs (16 atoms, 48 k-points): from 22 s (bands at 7 k-points) to 49 s (bands at 49 k-points) on 16 vCPUs (Intel Xeon), summing to 1.9 min.", "Gaussian-process model of a hybrid's correction to the bands, 3 runs: 2 to 3 s each on 4 vCPUs (Intel Xeon), summing to 7 s.", "HSE06+SOC single point with band energies, 2 runs (16 atoms, 16 k-points, light settings): 3.4 min (bands at 14 k-points) and 8.1 min (bands at 18 k-points) on 16 vCPUs (Intel Xeon).", "r²SCAN+SOC single point with band energies, 3 runs (16 atoms, 48 k-points, bands at 108 k-points): 2.0 to 2.4 min each on 16 vCPUs (Intel Xeon), summing to 6.6 min.", "BoltzTraP2, band interpolation and Boltzmann transport, 3 runs (16 atoms, 24 bands): from 24 s (225 irreducible k-points) to 55 s (405 irreducible k-points) on 4 vCPUs (AMD EPYC), summing to 2.0 min.", "Together these used 5.5 vCPU-hours."]}}